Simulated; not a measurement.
{"material": "amorphous ScTaO₄ on monolayer MoS₂", "family": "amorphous insulators on monolayer channels", "design": {"channel": "MoS2", "host": "Ta", "guest": "Sc", "share": 0.5, "nitrogen": 0}, "what": "one periodic stack of amorphous ScTaO₄ and monolayer MoS₂, with two interfaces", "formula": "Mo12Sc19Ta19H8O80S24", "method": "A stack is periodic, with one perfect trigonal prismatic sheet of 12 formula units between the two faces of a film of the insulator. The film was melted and quenched alone by the learned potential PET-MAD, with every mass set to 25 u, and four hydrogens on each face, which extra anions balance (two H₂O in an oxide). Restraints kept it within 21 Å, the anions apart, and each hydrogen on an anion near its face. That potential, with D3's dispersion, laid the sheet on the film and set the stack's height. Then r²SCAN+rVV10 relaxed its atoms for up to about eight steps at Γ, and r²SCAN at one other k-point lined up the sheet and the film's middle by the potentials at their atoms. The insulator's edges are medians over 6 cells of the glass alone, which PET-MAD quenched and r²SCAN relaxed. They are from PBE0 with 1/ε∞ of exact exchange, in one snapshot of PET-MAD's zero-point and 300 K vibrations. The sheet is cut from the 2H crystal, as r²SCAN+rVV10 relaxes that. Its edges are the free sheet's in HSE06, each moved as spin–orbit coupling moves r²SCAN's. The code is our DFT code, but for the crystal, the spin–orbit shifts and the glass's ε∞, which are VASP's.", "check_against_measurements": {"summary": "This method failed its check, against 20 barriers for holes by photoemission on MoS₂ and WS₂ of one or more layers. A change of insulator was 1.31 eV off (root mean square), where 0.5 was allowed and predicting no change gives 1.28. The values were 1.0 eV off, and the worst, one each of TiO₂ and ZnO, 2.5 eV. Three changes of channel on silica were 0.95 eV off, against 0.57. Six conduction edges by internal photoemission were from 0.4 eV too low to 1.4 eV too high. These figures are from before hydrogen was tethered to the anions in the melt. The channel's gap, which the barrier for electrons subtracts, is unchecked, as are the density, the permittivity and the bonds.", "properties": {}}, "caveats": ["The barriers rest on the dipoles of the film's faces, which the potential and the assumed amount of hydrogen set, and the standard errors leave that out. The potential feels no long-range field, and nothing keeps a film unpolarised. So a stack's barriers are for the film's middle, between faces whose own can differ by 2 eV. An insulator that is grown on a sheet may meet it quite differently, and its screening of the sheet's gap isn't included.", "A stack has a gap if r²SCAN gives it over 0.3 eV at its one k-point. The others are averaged in, and the mean is unsound if they are the majority.", "By our own rule, a cell is partly crystallised if its cations' strongest Bragg peak is over half a perfect crystal's. Glassy ones have 0.15 to 0.4 of it, and some lie between.", "The hybrid's gaps of these glasses can miss those of real films by about 2 eV either way. Silica's is 9.9 eV against a measured 8.9 (Afanas'ev and Stesmans, 2000).", "The quick quench leaves defects in some films, such as molecules of water, or silicon with under four anions."], "this_stack": {"electron_barrier_ev": 1.111, "hole_barrier_ev": 2.55, "r2scan_gap_at_one_k_point_ev": 2.136}, "mean_of_all_stacks": {"electron_barrier_ev": 1.672, "hole_barrier_ev": 1.987, "percent_with_a_gap": 100.0}, "partly_crystallised": false, "strongest_bragg_peak_of_the_cations": 0.232, "closest_pair_across_without_hydrogen": {"atoms": "S–O", "angstrom": 3.05}, "hydrogens_on_no_anion": 0, "quench_ps": 14.4, "structure_from_learned_potential": {"lattice_angstrom": [[11.0, 0.0, 0.0], [-5.5, 9.526, 0.0], [0.0, 0.0, 24.714]], "sites_fractional": [["Mo", 0.1688, 0.6718, 0.0654], ["S", 0.8357, 0.3384, 0.0032], ["S", 0.8378, 0.3391, 0.1292], ["Mo", 0.3363, 0.0041, 0.0667], ["S", 0.0018, 0.6713, 0.003], ["S", 0.0035, 0.6715, 0.129], ["Mo", 0.1707, 0.1721, 0.0666], ["S", 0.8367, 0.8379, 0.0039], ["S", 0.8379, 0.8392, 0.1298], ["Mo", 0.3371, 0.5054, 0.0664], ["S", 0.004, 0.1708, 0.0032], ["S", 0.0041, 0.173, 0.1292], ["Mo", 0.5042, 0.838, 0.0667], ["S", 0.1699, 0.5047, 0.0028], ["S", 0.167, 0.5053, 0.1269], ["Mo", 0.5038, 0.3398, 0.0675], ["S", 0.1703, 0.0047, 0.0037], ["S", 0.1694, 0.0045, 0.1294], ["Mo", 0.6709, 0.6721, 0.0673], ["S", 0.3387, 0.3391, 0.0042], ["S", 0.3364, 0.3392, 0.1299], ["Mo", 0.838, 0.005, 0.0666], ["S", 0.5062, 0.6726, 0.0042], ["S", 0.5031, 0.6717, 0.13], ["Mo", 0.6712, 0.1719, 0.0667], ["S", 0.3378, 0.8386, 0.0033], ["S", 0.3358, 0.8367, 0.1291], ["Mo", 0.8365, 0.505, 0.0665], ["S", 0.5034, 0.1733, 0.0051], ["S", 0.5038, 0.1716, 0.1297], ["Mo", 0.0029, 0.8375, 0.0664], ["S", 0.6696, 0.5054, 0.0043], ["S", 0.671, 0.5058, 0.1302], ["Mo", 0.0023, 0.3375, 0.0654], ["S", 0.6715, 0.0051, 0.0038], ["S", 0.6713, 0.0051, 0.1296], ["O", 0.342, 0.9036, 0.316], ["O", 0.861, 0.75, 0.8149], ["O", 0.7793, 0.748, 0.7002], ["Sc", 0.4597, 0.2539, 0.7613], ["Ta", 0.5483, 0.0178, 0.8212], ["Sc", 0.3308, 0.0367, 0.5777], ["Ta", 0.6732, 0.7316, 0.3399], ["O", 0.2557, 0.6334, 0.3653], ["O", 0.966, 0.0661, 0.4248], ["Sc", 0.6009, 0.4254, 0.3284], ["O", 0.0596, 0.8067, 0.7274], ["O", 0.6766, 0.7759, 0.6137], ["O", 0.5556, 0.5382, 0.8401], ["Ta", 0.4267, 0.8144, 0.3554], ["O", 0.7079, 0.2344, 0.6794], ["Ta", 0.0003, 0.6959, 0.5405], ["O", 0.9046, 0.4849, 0.5602], ["O", 0.9068, 0.2602, 0.7573], ["O", 0.7101, 0.6208, 0.295], ["O", 0.8708, 0.7467, 0.5678], ["Sc", 0.0239, 0.383, 0.5612], ["O", 0.7519, 0.3787, 0.3], ["Ta", 0.0079, 0.725, 0.7955], ["Ta", 0.06, 0.5648, 0.6581], ["O", 0.1788, 0.5853, 0.5938], ["O", 0.4575, 0.1979, 0.3659], ["O", 0.3086, 0.2082, 0.5632], ["Sc", 0.7662, 0.0228, 0.388], ["O", 0.373, 0.6225, 0.8926], ["O", 0.9972, 0.1108, 0.6454], ["Sc", 0.3785, 0.7313, 0.7495], ["O", 0.9743, 0.498, 0.3909], ["O", 0.0613, 0.0992, 0.7607], ["Sc", 0.2874, 0.4988, 0.3041], ["O", 0.5053, 0.8864, 0.5429], ["O", 0.4806, 0.7129, 0.3079], ["Ta", 0.3045, 0.0553, 0.332], ["O", 0.6356, 0.4377, 0.7491], ["O", 0.7993, 0.9934, 0.7263], ["Ta", 0.372, 0.4853, 0.8467], ["Sc", 0.842, 0.4214, 0.4588], ["Ta", 0.9124, 0.3852, 0.3278], ["O", 0.7151, 0.0145, 0.8268], ["O", 0.1227, 0.6614, 0.473], ["Sc", 0.9772, 0.8316, 0.6603], ["Ta", 0.6454, 0.6304, 0.5685], ["Ta", 0.5211, 0.054, 0.672], ["O", 0.0415, 0.7118, 0.6212], ["O", 0.8252, 0.1934, 0.5724], ["O", 0.8678, 0.4979, 0.6797], ["O", 0.0069, 0.1384, 0.8537], ["O", 0.5838, 0.0207, 0.3619], ["Sc", 0.889, 0.8871, 0.475], ["O", 0.5077, 0.9548, 0.7381], ["Ta", 0.2413, 0.8816, 0.4636], ["Ta", 0.6568, 0.8254, 0.6883], ["O", 0.6679, 0.2302, 0.4875], ["Sc", 0.3466, 0.3937, 0.5207], ["O", 0.3757, 0.8317, 0.4349], ["O", 0.4027, 0.3873, 0.2991], ["O", 0.0487, 0.851, 0.4822], ["O", 0.2695, 0.314, 0.8819], ["O", 0.5781, 0.8094, 0.3997], ["Ta", 0.143, 0.2006, 0.4008], ["Ta", 0.1643, 0.5343, 0.4341], ["O", 0.3959, 0.8306, 0.8236], ["O", 0.6445, 0.4825, 0.6057], ["O", 0.7747, 0.9231, 0.3231], ["O", 0.1699, 0.1234, 0.3387], ["Ta", 0.1893, 0.1742, 0.8205], ["O", 0.6605, 0.9897, 0.6472], ["O", 0.6026, 0.1982, 0.7892], ["O", 0.1838, 0.635, 0.7142], ["Sc", 0.5216, 0.7805, 0.4779], ["O", 0.5584, 0.1465, 0.5898], ["O", 0.3215, 0.0994, 0.2567], ["O", 0.4529, 0.5843, 0.5647], ["Sc", 0.3808, 0.7383, 0.5997], ["O", 0.5696, 0.7287, 0.7567], ["O", 0.3815, 0.0588, 0.4904], ["O", 0.1627, 0.3744, 0.3846], ["Sc", 0.6823, 0.6305, 0.7741], ["Sc", 0.6796, 0.5788, 0.4416], ["O", 0.4295, 0.1525, 0.6921], ["O", 0.8603, 0.2159, 0.3602], ["O", 0.0161, 0.3869, 0.4765], ["O", 0.2706, 0.5396, 0.7934], ["O", 0.5283, 0.0646, 0.8914], ["O", 0.1587, 0.3174, 0.5588], ["O", 0.7995, 0.7691, 0.4021], ["O", 0.3252, 0.5614, 0.4713], ["Sc", 0.7358, 0.3708, 0.6158], ["Ta", 0.8971, 0.1045, 0.7897], ["Ta", 0.6602, 0.0872, 0.533], ["O", 0.2098, 0.9434, 0.3961], ["Sc", 0.5005, 0.2578, 0.4528], ["Sc", 0.7806, 0.3727, 0.7486], ["O", 0.1416, 0.9863, 0.6167], ["O", 0.8501, 0.5955, 0.4837], ["O", 0.9754, 0.0302, 0.5336], ["Ta", 0.1055, 0.1274, 0.5851], ["O", 0.9255, 0.5326, 0.7923], ["O", 0.9984, 0.3694, 0.6459], ["O", 0.302, 0.5015, 0.2279], ["O", 0.3221, 0.336, 0.781], ["O", 0.5505, 0.5462, 0.3801], ["O", 0.2884, 0.2496, 0.4498], ["O", 0.1458, 0.7954, 0.8497], ["O", 0.679, 0.4039, 0.411], ["O", 0.6771, 0.7279, 0.497], ["O", 0.2126, 0.8383, 0.5435], ["O", 0.3037, 0.0981, 0.8145], ["O", 0.0695, 0.4372, 0.2867], ["O", 0.4524, 0.7244, 0.6713], ["O", 0.5409, 0.4343, 0.4983], ["Sc", 0.8562, 0.1631, 0.6675], ["O", 0.7087, 0.9984, 0.4764], ["O", 0.3696, 0.9088, 0.6336], ["H", 0.3747, 0.3452, 0.2636], ["H", 0.5882, 0.0994, 0.3432], ["H", 0.2156, 0.484, 0.2114], ["H", 0.3304, 0.0554, 0.2245], ["H", 0.2439, 0.817, 0.8458], ["H", 0.5037, 0.1093, 0.9194], ["H", 0.3796, 0.7093, 0.8792], ["H", 0.202, 0.4703, 0.7693]]}, "structure_after_r2scan": {"lattice_angstrom": [[11.0, 0.0, 0.0], [-5.5, 9.526, 0.0], [0.0, 0.0, 24.714]], "sites_fractional": [["Mo", 0.1667, 0.7226, 0.0614], ["S", 0.8337, 0.3887, 0.9982], ["S", 0.8345, 0.3888, 0.1248], ["Mo", 0.3337, 0.0553, 0.0615], ["S", 0.0, 0.7221, 0.9982], ["S", 0.0004, 0.7224, 0.1248], ["Mo", 0.1683, 0.2232, 0.0615], ["S", 0.8337, 0.8888, 0.9985], ["S", 0.8349, 0.8893, 0.1252], ["Mo", 0.3349, 0.5566, 0.062], ["S", 0.0011, 0.2219, 0.9981], ["S", 0.0018, 0.2232, 0.1248], ["Mo", 0.5013, 0.8892, 0.0622], ["S", 0.168, 0.556, 0.9983], ["S", 0.166, 0.5557, 0.1236], ["Mo", 0.5011, 0.3897, 0.0618], ["S", 0.1675, 0.0558, 0.9981], ["S", 0.1673, 0.0559, 0.1246], ["Mo", 0.6679, 0.7227, 0.0622], ["S", 0.3355, 0.3911, 0.9989], ["S", 0.3347, 0.3894, 0.1251], ["Mo", 0.8349, 0.0558, 0.0619], ["S", 0.5022, 0.7236, 0.9993], ["S", 0.5011, 0.7225, 0.1255], ["Mo", 0.668, 0.2221, 0.0617], ["S", 0.3342, 0.8882, 0.9986], ["S", 0.3332, 0.8887, 0.125], ["Mo", 0.834, 0.5555, 0.0616], ["S", 0.5009, 0.2226, 0.9987], ["S", 0.5008, 0.2222, 0.1248], ["Mo", 0.0006, 0.8889, 0.0615], ["S", 0.6676, 0.5564, 0.9986], ["S", 0.6678, 0.5555, 0.1252], ["Mo", 0.0004, 0.3885, 0.0611], ["S", 0.6683, 0.0551, 0.9989], ["S", 0.6684, 0.0562, 0.1253], ["O", 0.3439, 0.8792, 0.3184], ["O", 0.8721, 0.7844, 0.8157], ["O", 0.7941, 0.7507, 0.7047], ["Sc", 0.4512, 0.242, 0.7557], ["Ta", 0.5366, 0.0061, 0.8216], ["Sc", 0.3416, 0.0207, 0.5768], ["Ta", 0.6785, 0.7168, 0.3454], ["O", 0.2556, 0.6025, 0.361], ["O", 0.9636, 0.0447, 0.424], ["Sc", 0.6056, 0.4118, 0.3274], ["O", 0.0805, 0.8315, 0.7332], ["O", 0.6834, 0.7631, 0.6187], ["O", 0.5697, 0.5286, 0.8424], ["Ta", 0.4252, 0.7889, 0.358], ["O", 0.7214, 0.2164, 0.683], ["Ta", 0.9936, 0.6686, 0.5418], ["O", 0.9126, 0.4704, 0.5757], ["O", 0.8902, 0.2675, 0.7839], ["O", 0.7156, 0.6111, 0.2977], ["O", 0.8668, 0.734, 0.5586], ["Sc", 0.0355, 0.374, 0.5629], ["O", 0.7656, 0.3721, 0.3], ["Ta", 0.0114, 0.7463, 0.7998], ["Ta", 0.0538, 0.5518, 0.6571], ["O", 0.1817, 0.5789, 0.5941], ["O", 0.4597, 0.1721, 0.3627], ["O", 0.3213, 0.1945, 0.562], ["Sc", 0.7593, 0.0073, 0.3974], ["O", 0.3822, 0.6215, 0.8853], ["O", 0.9806, 0.0488, 0.6425], ["Sc", 0.3741, 0.7215, 0.7477], ["O", 0.9889, 0.4935, 0.3889], ["O", 0.0663, 0.1543, 0.7574], ["Sc", 0.2817, 0.474, 0.302], ["O", 0.5034, 0.8663, 0.5415], ["O", 0.4917, 0.6961, 0.3125], ["Ta", 0.3015, 0.0313, 0.3311], ["O", 0.6273, 0.4236, 0.7461], ["O", 0.7997, 0.0004, 0.7291], ["Ta", 0.3865, 0.4823, 0.843], ["Sc", 0.8371, 0.3692, 0.45], ["Ta", 0.9127, 0.3628, 0.3314], ["O", 0.7005, 0.9997, 0.8313], ["O", 0.1206, 0.6375, 0.4811], ["Sc", 0.9988, 0.8506, 0.6654], ["Ta", 0.6526, 0.6236, 0.5721], ["Ta", 0.5326, 0.043, 0.6718], ["O", 0.0284, 0.7025, 0.6245], ["O", 0.8434, 0.1764, 0.5739], ["O", 0.866, 0.4781, 0.6836], ["O", 0.9995, 0.1021, 0.8547], ["O", 0.5696, 0.9947, 0.3754], ["Sc", 0.884, 0.8676, 0.4781], ["O", 0.5186, 0.9436, 0.7375], ["Ta", 0.2276, 0.8532, 0.4641], ["Ta", 0.6662, 0.8192, 0.6943], ["O", 0.6698, 0.1896, 0.4871], ["Sc", 0.353, 0.3745, 0.5203], ["O", 0.3453, 0.7754, 0.4353], ["O", 0.4064, 0.3732, 0.2952], ["O", 0.0319, 0.8072, 0.4757], ["O", 0.2693, 0.3125, 0.8783], ["O", 0.5744, 0.7863, 0.4065], ["Ta", 0.1427, 0.1798, 0.4026], ["Ta", 0.1722, 0.5281, 0.4346], ["O", 0.3807, 0.8222, 0.8198], ["O", 0.6436, 0.4696, 0.6063], ["O", 0.7734, 0.9126, 0.3323], ["O", 0.1782, 0.1135, 0.3389], ["Ta", 0.1829, 0.1751, 0.8184], ["O", 0.6655, 0.9737, 0.6434], ["O", 0.5852, 0.183, 0.7888], ["O", 0.1811, 0.6346, 0.7119], ["Sc", 0.5084, 0.7349, 0.4831], ["O", 0.5735, 0.1338, 0.5905], ["O", 0.32, 0.0697, 0.2555], ["O", 0.4595, 0.5811, 0.5612], ["Sc", 0.3871, 0.7238, 0.6031], ["O", 0.5773, 0.7169, 0.76], ["O", 0.3772, 0.0298, 0.4886], ["O", 0.1555, 0.3509, 0.3895], ["Sc", 0.6979, 0.6206, 0.7774], ["Sc", 0.6913, 0.5504, 0.4444], ["O", 0.4426, 0.1466, 0.686], ["O", 0.8349, 0.2145, 0.3816], ["O", 0.0243, 0.3763, 0.4782], ["O", 0.28, 0.5297, 0.7876], ["O", 0.5042, 0.0525, 0.8906], ["O", 0.1716, 0.3073, 0.5672], ["O", 0.8041, 0.7465, 0.4065], ["O", 0.3251, 0.5306, 0.4707], ["Sc", 0.7324, 0.3555, 0.6209], ["Ta", 0.8862, 0.103, 0.7959], ["Ta", 0.6717, 0.0609, 0.5368], ["O", 0.2089, 0.9241, 0.3959], ["Sc", 0.496, 0.2286, 0.4522], ["Sc", 0.7766, 0.3646, 0.7535], ["O", 0.1697, 0.9868, 0.6215], ["O", 0.8476, 0.5371, 0.4881], ["O", 0.0185, 0.0231, 0.5283], ["Ta", 0.1213, 0.1149, 0.5861], ["O", 0.894, 0.5557, 0.7902], ["O", 0.0103, 0.3552, 0.65], ["O", 0.2931, 0.5387, 0.231], ["O", 0.3364, 0.3383, 0.7797], ["O", 0.5599, 0.5251, 0.3822], ["O", 0.2894, 0.2269, 0.4509], ["O", 0.1352, 0.7809, 0.8581], ["O", 0.6759, 0.3721, 0.4093], ["O", 0.672, 0.6964, 0.4966], ["O", 0.1977, 0.8272, 0.5448], ["O", 0.2769, 0.0806, 0.8067], ["O", 0.0565, 0.3758, 0.29], ["O", 0.4607, 0.7116, 0.6741], ["O", 0.5389, 0.4029, 0.4958], ["Sc", 0.8668, 0.1452, 0.6604], ["O", 0.7327, 0.9708, 0.4853], ["O", 0.379, 0.8956, 0.6333], ["H", 0.3707, 0.3097, 0.2645], ["H", 0.5622, 0.0736, 0.3622], ["H", 0.2048, 0.5148, 0.2143], ["H", 0.3197, 0.0205, 0.2233], ["H", 0.232, 0.8019, 0.8517], ["H", 0.4995, 0.1191, 0.9145], ["H", 0.3723, 0.7021, 0.8763], ["H", 0.2357, 0.4549, 0.761]]}, "definitions": "The barrier for holes is the channel's valence edge less the insulator's, and that for electrons is the insulator's conduction edge less the channel's. By our own rule, the glass's valence edge passes over one filled level for every 20 anions, which in oxides usually puts it 0.2 to 0.7 eV under the highest, and with nitrogen can put it further. Its conduction edge passes over up to as many empty levels that are spread over fewer than ten atoms.", "run_times": ["r²SCAN and HSE06 on the channel in our DFT code, 2 runs (3 to 12 atoms): 8 to 30 s each on 16 vCPUs (AMD EPYC, Intel Xeon).", "melt, quench and vibrations of the glass with PET-MAD, 6 runs (102 atoms): 1,487 to 1,581 s each on 4 vCPUs (AMD EPYC).", "r²SCAN relaxation of the glass in our DFT code, 6 runs (102 atoms): 207 to 460 s each on 16 vCPUs (AMD EPYC).", "levels of the glass in our DFT code, once with HSE06 and twice with dielectric-dependent PBE0, 6 runs (102 atoms): 228 to 411 s each on 16 vCPUs (AMD EPYC).", "melt and quench of the film with PET-MAD, 16 runs (126 atoms): 1,460 to 3,200 s each on 4 vCPUs (AMD EPYC).", "relaxation of the sheet on the film with PET-MAD and D3, 16 runs (162 atoms): 313 to 910 s each on 4 vCPUs (AMD EPYC).", "r²SCAN+rVV10 relaxation of the stack in our DFT code, 15 runs (162 atoms): 59 to 222 s each on 16 vCPUs (AMD EPYC, Intel Xeon).", "r²SCAN+rVV10 relaxation of the stack in our DFT code, with no result as it stopped with an error, 2 runs: 212 to 232 s each on 16 vCPUs (Intel Xeon)."]}